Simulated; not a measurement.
{"material": "amorphous Si₀.₉Y₀.₁O₁.₉₅ on monolayer WS₂", "family": "amorphous insulators on monolayer channels", "design": {"channel": "WS2", "host": "Si", "guest": "Y", "share": 0.1, "nitrogen": 0}, "what": "one periodic stack of amorphous Si₀.₉Y₀.₁O₁.₉₅ and monolayer WS₂, with two interfaces", "formula": "W12Y4H8O86S24Si38", "method": "A stack is periodic, with one perfect trigonal prismatic sheet of 12 formula units between the two faces of a film of the insulator. The film was melted and quenched alone by the learned potential PET-MAD, with every mass set to 25 u, and four hydrogens on each face, which extra anions balance (two H₂O in an oxide). Restraints kept it within 21 Å, the anions apart, and each hydrogen on an anion near its face. That potential, with D3's dispersion, laid the sheet on the film and set the stack's height. Then r²SCAN+rVV10 relaxed its atoms for up to about eight steps at Γ, and r²SCAN at one other k-point lined up the sheet and the film's middle by the potentials at their atoms. The insulator's edges are medians over 6 cells of the glass alone, which PET-MAD quenched and r²SCAN relaxed. They are from PBE0 with 1/ε∞ of exact exchange, in one snapshot of PET-MAD's zero-point and 300 K vibrations. The sheet is cut from the 2H crystal, as r²SCAN+rVV10 relaxes that. Its edges are the free sheet's in HSE06, each moved as spin–orbit coupling moves r²SCAN's. The code is our DFT code, but for the crystal, the spin–orbit shifts and the glass's ε∞, which are VASP's.", "check_against_measurements": {"summary": "This method failed its check, against 20 barriers for holes by photoemission on MoS₂ and WS₂ of one or more layers. A change of insulator was 1.31 eV off (root mean square), where 0.5 was allowed and predicting no change gives 1.28. The values were 1.0 eV off, and the worst, one each of TiO₂ and ZnO, 2.5 eV. Three changes of channel on silica were 0.95 eV off, against 0.57. Six conduction edges by internal photoemission were from 0.4 eV too low to 1.4 eV too high. These figures are from before hydrogen was tethered to the anions in the melt. The channel's gap, which the barrier for electrons subtracts, is unchecked, as are the density, the permittivity and the bonds.", "properties": {}}, "caveats": ["The barriers rest on the dipoles of the film's faces, which the potential and the assumed amount of hydrogen set, and the standard errors leave that out. The potential feels no long-range field, and nothing keeps a film unpolarised. So a stack's barriers are for the film's middle, between faces whose own can differ by 2 eV. An insulator that is grown on a sheet may meet it quite differently, and its screening of the sheet's gap isn't included.", "A stack has a gap if r²SCAN gives it over 0.3 eV at its one k-point. The others are averaged in, and the mean is unsound if they are the majority.", "By our own rule, a cell is partly crystallised if its cations' strongest Bragg peak is over half a perfect crystal's. Glassy ones have 0.15 to 0.4 of it, and some lie between.", "The hybrid's gaps of these glasses can miss those of real films by about 2 eV either way. Silica's is 9.9 eV against a measured 8.9 (Afanas'ev and Stesmans, 2000).", "The quick quench leaves defects in some films, such as molecules of water, or silicon with under four anions."], "against_photoemission": "This very pair wasn't compared. In the check's SiO₂ on monolayer WS₂, the barrier for holes is 0.97 eV above one group's measured value. In the check's SiO₂ on multilayer WS₂, the insulator's conduction edge over the channel's valence edge is 0.59 eV above one group's measured value, and the barrier for holes is 0.85 eV above one group's measured value. This design may miss by another amount.", "this_stack": {"electron_barrier_ev": 2.805, "hole_barrier_ev": 3.956, "r2scan_gap_at_one_k_point_ev": 2.475}, "mean_of_all_stacks": {"electron_barrier_ev": 2.53, "hole_barrier_ev": 4.235, "percent_with_a_gap": 100.0}, "partly_crystallised": false, "strongest_bragg_peak_of_the_cations": 0.27, "closest_pair_across_without_hydrogen": {"atoms": "S–O", "angstrom": 3.03}, "hydrogens_on_no_anion": 0, "oxygens_with_two_or_more_hydrogens": 0, "silicons_with_under_four_anions": 0, "quench_ps": 13.8, "structure_from_learned_potential": {"lattice_angstrom": [[10.97, 0.0, 0.0], [-5.485, 9.5, 0.0], [0.0, 0.0, 26.848]], "sites_fractional": [["W", 0.1615, 0.6316, 0.0653], ["S", 0.8284, 0.2988, 0.0069], ["S", 0.8279, 0.2989, 0.1233], ["W", 0.3284, 0.9654, 0.0648], ["S", 0.9952, 0.6323, 0.007], ["S", 0.9949, 0.6327, 0.123], ["W", 0.1614, 0.1314, 0.0651], ["S", 0.8288, 0.7994, 0.0065], ["S", 0.8274, 0.7986, 0.1228], ["W", 0.3278, 0.4652, 0.065], ["S", 0.9951, 0.1327, 0.0071], ["S", 0.9951, 0.1323, 0.1231], ["W", 0.4951, 0.7985, 0.0646], ["S", 0.1616, 0.4655, 0.0069], ["S", 0.1629, 0.4662, 0.1235], ["W", 0.4956, 0.2985, 0.065], ["S", 0.1621, 0.9657, 0.0067], ["S", 0.1623, 0.9658, 0.1232], ["W", 0.6617, 0.6316, 0.0643], ["S", 0.3284, 0.2981, 0.0072], ["S", 0.3285, 0.2986, 0.1228], ["W", 0.8277, 0.9653, 0.0648], ["S", 0.4941, 0.6314, 0.0061], ["S", 0.4953, 0.6312, 0.122], ["W", 0.6619, 0.132, 0.065], ["S", 0.3275, 0.7978, 0.0071], ["S", 0.3292, 0.7995, 0.1228], ["W", 0.8282, 0.4653, 0.065], ["S", 0.4958, 0.1324, 0.0071], ["S", 0.4948, 0.1318, 0.123], ["W", 0.9949, 0.7992, 0.065], ["S", 0.6616, 0.4644, 0.0064], ["S", 0.6612, 0.4657, 0.123], ["W", 0.9954, 0.2997, 0.0653], ["S", 0.6613, 0.9656, 0.0066], ["S", 0.6608, 0.9651, 0.1229], ["Si", 0.7438, 0.1344, 0.3453], ["O", 0.6467, 0.3279, 0.6741], ["Y", 0.8721, 0.5502, 0.6944], ["Si", 0.3026, 0.2358, 0.8782], ["Si", 0.9067, 0.7968, 0.7853], ["O", 0.4492, 0.9498, 0.9093], ["O", 0.3984, 0.0157, 0.819], ["O", 0.4979, 0.8341, 0.4574], ["O", 0.3072, 0.6406, 0.38], ["O", 0.2601, 0.4538, 0.6658], ["O", 0.5771, 0.7416, 0.3804], ["O", 0.2678, 0.1031, 0.7299], ["Si", 0.5252, 0.3812, 0.5302], ["O", 0.4561, 0.9727, 0.237], ["O", 0.4973, 0.2455, 0.4964], ["O", 0.1774, 0.792, 0.5504], ["O", 0.7954, 0.3512, 0.7465], ["O", 0.6357, 0.0419, 0.613], ["Si", 0.1979, 0.7345, 0.6032], ["O", 0.4491, 0.9429, 0.5429], ["O", 0.2359, 0.7146, 0.2469], ["Si", 0.9011, 0.3505, 0.4275], ["O", 0.1731, 0.7842, 0.7658], ["O", 0.8365, 0.7064, 0.6496], ["O", 0.6524, 0.0942, 0.4838], ["O", 0.4058, 0.5528, 0.3076], ["Si", 0.4384, 0.6818, 0.3444], ["O", 0.3797, 0.3092, 0.3254], ["O", 0.435, 0.8361, 0.7679], ["Y", 0.7446, 0.5595, 0.4369], ["Si", 0.2106, 0.2051, 0.5419], ["Si", 0.5902, 0.9697, 0.7611], ["Si", 0.6332, 0.2574, 0.7304], ["O", 0.6039, 0.5019, 0.3764], ["O", 0.3465, 0.0535, 0.3056], ["Y", 0.6937, 0.7772, 0.6733], ["O", 0.7691, 0.9482, 0.4491], ["O", 0.0611, 0.7126, 0.637], ["O", 0.0616, 0.4438, 0.4067], ["O", 0.8432, 0.44, 0.4538], ["O", 0.0782, 0.1608, 0.6909], ["O", 0.4604, 0.8078, 0.3067], ["O", 0.4062, 0.4025, 0.8888], ["O", 0.862, 0.0279, 0.6343], ["O", 0.826, 0.6633, 0.7492], ["Si", 0.4722, 0.9901, 0.6003], ["O", 0.2919, 0.2151, 0.8186], ["Si", 0.1144, 0.8915, 0.5306], ["O", 0.9078, 0.7368, 0.4005], ["O", 0.1719, 0.5761, 0.6046], ["Si", 0.083, 0.6872, 0.816], ["O", 0.1479, 0.3196, 0.3078], ["Si", 0.4053, 0.8104, 0.251], ["O", 0.0681, 0.8617, 0.4745], ["O", 0.9392, 0.149, 0.7862], ["O", 0.4483, 0.1177, 0.6188], ["Si", 0.4919, 0.1021, 0.2753], ["O", 0.5296, 0.5821, 0.689], ["O", 0.4762, 0.7508, 0.212], ["O", 0.6034, 0.377, 0.5829], ["O", 0.3664, 0.3377, 0.5502], ["O", 0.5866, 0.0919, 0.7292], ["Si", 0.1786, 0.974, 0.3198], ["Si", 0.4102, 0.1526, 0.4484], ["O", 0.075, 0.1791, 0.3945], ["O", 0.2155, 0.0579, 0.5413], ["O", 0.3921, 0.9986, 0.4533], ["O", 0.348, 0.8478, 0.6279], ["Si", 0.0945, 0.685, 0.2774], ["O", 0.8171, 0.8621, 0.8126], ["Si", 0.6237, 0.8769, 0.4161], ["O", 0.6462, 0.8131, 0.6006], ["Si", 0.1115, 0.0366, 0.7077], ["O", 0.3407, 0.3705, 0.7422], ["Si", 0.5216, 0.2842, 0.6303], ["O", 0.0863, 0.6101, 0.3298], ["Si", 0.7944, 0.0832, 0.4837], ["O", 0.1678, 0.9308, 0.3774], ["O", 0.6382, 0.14, 0.3036], ["O", 0.7071, 0.9312, 0.7367], ["O", 0.4888, 0.2377, 0.3987], ["O", 0.1464, 0.2394, 0.4925], ["O", 0.9103, 0.2333, 0.4632], ["O", 0.1416, 0.1735, 0.8963], ["O", 0.0881, 0.952, 0.6561], ["O", 0.0949, 0.0607, 0.3113], ["O", 0.1012, 0.8349, 0.2847], ["O", 0.4077, 0.3196, 0.6544], ["Si", 0.3887, 0.4362, 0.6863], ["O", 0.5268, 0.242, 0.2423], ["Si", 0.0164, 0.1699, 0.636], ["O", 0.6147, 0.5248, 0.5026], ["Si", 0.3135, 0.3867, 0.2933], ["Si", 0.1255, 0.4658, 0.6505], ["Y", 0.9938, 0.3594, 0.7643], ["O", 0.9977, 0.3077, 0.6367], ["O", 0.1144, 0.1879, 0.5899], ["O", 0.2519, 0.1234, 0.4446], ["Si", 0.3181, 0.8553, 0.7991], ["O", 0.9833, 0.7543, 0.8288], ["Si", 0.4604, 0.0777, 0.8758], ["O", 0.0024, 0.9316, 0.7486], ["Si", 0.3579, 0.2427, 0.7643], ["Si", 0.0667, 0.8102, 0.417], ["O", 0.9785, 0.8415, 0.5682], ["Si", 0.4588, 0.3622, 0.3786], ["Si", 0.9873, 0.8095, 0.6256], ["O", 0.2339, 0.7545, 0.8478], ["O", 0.0569, 0.5038, 0.6979], ["O", 0.6231, 0.201, 0.8717], ["O", 0.8052, 0.2742, 0.3783], ["Si", 0.1457, 0.6005, 0.3844], ["O", 0.8797, 0.1209, 0.325], ["Si", 0.7337, 0.9781, 0.5921], ["O", 0.5213, 0.2801, 0.7618], ["O", 0.37, 0.1431, 0.8995], ["O", 0.9573, 0.5784, 0.2448], ["O", 0.6407, 0.0007, 0.3793], ["Si", 0.1986, 0.2347, 0.4357], ["O", 0.3417, 0.373, 0.4156], ["O", 0.0148, 0.5226, 0.811], ["O", 0.1331, 0.7073, 0.4221], ["Si", 0.8087, 0.996, 0.7913], ["O", 0.6768, 0.0139, 0.8143], ["O", 0.3339, 0.366, 0.2346], ["O", 0.8162, 0.0481, 0.541], ["Si", 0.4936, 0.9629, 0.485], ["Si", 0.0453, 0.1673, 0.3346], ["H", 0.5421, 0.7272, 0.2261], ["H", 0.9646, 0.597, 0.2095], ["H", 0.617, 0.3224, 0.2499], ["H", 0.3914, 0.3225, 0.2298], ["H", 0.1184, 0.1724, 0.931], ["H", 0.4381, 0.431, 0.9224], ["H", 0.6824, 0.1649, 0.8602], ["H", 0.3647, 0.8596, 0.905]]}, "structure_after_r2scan": {"lattice_angstrom": [[10.97, 0.0, 0.0], [-5.485, 9.5, 0.0], [0.0, 0.0, 26.848]], "sites_fractional": [["W", 0.1592, 0.5992, 0.0653], ["S", 0.8258, 0.266, 0.0069], ["S", 0.8253, 0.266, 0.124], ["W", 0.3257, 0.9332, 0.0651], ["S", 0.9921, 0.5994, 0.0069], ["S", 0.9924, 0.5996, 0.1234], ["W", 0.1586, 0.0986, 0.0657], ["S", 0.8256, 0.7662, 0.0067], ["S", 0.8253, 0.7658, 0.1238], ["W", 0.3249, 0.4324, 0.0656], ["S", 0.992, 0.0995, 0.0075], ["S", 0.9917, 0.099, 0.124], ["W", 0.4924, 0.7664, 0.0651], ["S", 0.1588, 0.4324, 0.0069], ["S", 0.1591, 0.4332, 0.1243], ["W", 0.4928, 0.2663, 0.0657], ["S", 0.1588, 0.9329, 0.0067], ["S", 0.1592, 0.9323, 0.124], ["W", 0.6593, 0.5991, 0.0651], ["S", 0.3254, 0.2656, 0.0077], ["S", 0.3255, 0.2655, 0.1239], ["W", 0.8247, 0.9322, 0.0654], ["S", 0.4919, 0.5986, 0.0068], ["S", 0.4927, 0.5993, 0.1232], ["W", 0.6591, 0.0992, 0.0654], ["S", 0.3252, 0.7658, 0.0067], ["S", 0.3258, 0.7667, 0.1232], ["W", 0.8251, 0.4323, 0.0653], ["S", 0.4933, 0.1009, 0.0074], ["S", 0.4922, 0.0992, 0.1238], ["W", 0.9923, 0.7666, 0.0653], ["S", 0.6588, 0.4322, 0.0067], ["S", 0.6593, 0.4331, 0.124], ["W", 0.9925, 0.2667, 0.0657], ["S", 0.659, 0.933, 0.0067], ["S", 0.6583, 0.9323, 0.1238], ["Si", 0.7443, 0.1356, 0.3443], ["O", 0.6472, 0.3428, 0.6731], ["Y", 0.8805, 0.5712, 0.6973], ["Si", 0.2932, 0.2283, 0.8785], ["Si", 0.9145, 0.8212, 0.7864], ["O", 0.46, 0.9556, 0.9061], ["O", 0.4085, 0.0302, 0.8177], ["O", 0.4999, 0.8432, 0.4593], ["O", 0.31, 0.6493, 0.386], ["O", 0.2664, 0.4734, 0.6688], ["O", 0.5772, 0.7468, 0.3826], ["O", 0.2744, 0.116, 0.7286], ["Si", 0.5255, 0.3913, 0.5283], ["O", 0.4554, 0.9673, 0.2371], ["O", 0.4971, 0.2519, 0.4965], ["O", 0.1767, 0.8038, 0.5504], ["O", 0.7986, 0.3654, 0.7448], ["O", 0.637, 0.0575, 0.6115], ["Si", 0.2013, 0.7494, 0.6031], ["O", 0.4456, 0.958, 0.5421], ["O", 0.2357, 0.7084, 0.2486], ["Si", 0.8996, 0.3541, 0.4262], ["O", 0.1783, 0.805, 0.7646], ["O", 0.8415, 0.7223, 0.6514], ["O", 0.655, 0.1028, 0.4855], ["O", 0.3944, 0.5564, 0.3108], ["Si", 0.4358, 0.6874, 0.3479], ["O", 0.3745, 0.312, 0.3237], ["O", 0.4398, 0.8495, 0.7661], ["Y", 0.7405, 0.5619, 0.4327], ["Si", 0.2109, 0.2163, 0.5405], ["Si", 0.5939, 0.9864, 0.7603], ["Si", 0.6362, 0.2718, 0.7288], ["O", 0.5996, 0.512, 0.3724], ["O", 0.3477, 0.0558, 0.3052], ["Y", 0.6976, 0.7918, 0.6749], ["O", 0.7692, 0.9524, 0.4512], ["O", 0.0638, 0.7258, 0.637], ["O", 0.0627, 0.4504, 0.4088], ["O", 0.8358, 0.4401, 0.4513], ["O", 0.0874, 0.1776, 0.6893], ["O", 0.4537, 0.8122, 0.3107], ["O", 0.3809, 0.3948, 0.8912], ["O", 0.8655, 0.0476, 0.6352], ["O", 0.8339, 0.6845, 0.7517], ["Si", 0.4736, 0.0067, 0.5992], ["O", 0.2945, 0.2197, 0.8184], ["Si", 0.1132, 0.9026, 0.5301], ["O", 0.9077, 0.7425, 0.4], ["O", 0.1795, 0.5928, 0.6055], ["Si", 0.0875, 0.7103, 0.8153], ["O", 0.1421, 0.3186, 0.3057], ["Si", 0.4054, 0.8067, 0.2531], ["O", 0.0679, 0.8738, 0.474], ["O", 0.9442, 0.1696, 0.7852], ["O", 0.4496, 0.1339, 0.6181], ["Si", 0.4912, 0.0996, 0.2741], ["O", 0.5364, 0.5951, 0.6911], ["O", 0.4835, 0.7486, 0.217], ["O", 0.6043, 0.3925, 0.5815], ["O", 0.3669, 0.3489, 0.5481], ["O", 0.5889, 0.106, 0.7272], ["Si", 0.1798, 0.9751, 0.3191], ["Si", 0.4132, 0.1636, 0.4473], ["O", 0.0735, 0.1815, 0.393], ["O", 0.2148, 0.0688, 0.5411], ["O", 0.3981, 0.0106, 0.4508], ["O", 0.3507, 0.8648, 0.6276], ["Si", 0.0967, 0.6848, 0.2791], ["O", 0.8241, 0.8856, 0.8133], ["Si", 0.6245, 0.8828, 0.4177], ["O", 0.6499, 0.8293, 0.603], ["Si", 0.118, 0.0525, 0.7064], ["O", 0.3454, 0.3815, 0.743], ["Si", 0.5233, 0.3009, 0.6292], ["O", 0.0921, 0.6192, 0.3332], ["Si", 0.7959, 0.09, 0.4843], ["O", 0.169, 0.9339, 0.3771], ["O", 0.6377, 0.1385, 0.3027], ["O", 0.7129, 0.9496, 0.7365], ["O", 0.4932, 0.2526, 0.3984], ["O", 0.1453, 0.2464, 0.4907], ["O", 0.9097, 0.2382, 0.4622], ["O", 0.128, 0.1495, 0.8927], ["O", 0.0931, 0.9657, 0.6553], ["O", 0.0946, 0.0608, 0.3104], ["O", 0.1036, 0.8355, 0.2844], ["O", 0.4093, 0.3362, 0.6534], ["Si", 0.3936, 0.4508, 0.6876], ["O", 0.5235, 0.2379, 0.2408], ["Si", 0.0216, 0.1872, 0.6356], ["O", 0.6134, 0.532, 0.4988], ["Si", 0.3096, 0.3932, 0.2932], ["Si", 0.1321, 0.4837, 0.6517], ["Y", 0.9973, 0.3798, 0.7655], ["O", 0.0054, 0.3263, 0.6374], ["O", 0.1161, 0.2032, 0.5886], ["O", 0.2543, 0.1325, 0.4435], ["Si", 0.324, 0.8704, 0.7975], ["O", 0.9964, 0.7853, 0.8298], ["Si", 0.4656, 0.0856, 0.8758], ["O", 0.0067, 0.9517, 0.7477], ["Si", 0.3624, 0.253, 0.7645], ["Si", 0.0661, 0.8165, 0.4172], ["O", 0.9779, 0.853, 0.5681], ["Si", 0.4566, 0.3707, 0.3762], ["Si", 0.9902, 0.8227, 0.6255], ["O", 0.2387, 0.7685, 0.8457], ["O", 0.0624, 0.5219, 0.6987], ["O", 0.6261, 0.2144, 0.8738], ["O", 0.8111, 0.2789, 0.3756], ["Si", 0.1479, 0.6084, 0.388], ["O", 0.877, 0.1173, 0.3238], ["Si", 0.7372, 0.9939, 0.5929], ["O", 0.5268, 0.2939, 0.762], ["O", 0.3687, 0.143, 0.8993], ["O", 0.9569, 0.5728, 0.2491], ["O", 0.6439, 0.0079, 0.3812], ["Si", 0.1978, 0.2411, 0.4339], ["O", 0.3393, 0.3801, 0.4135], ["O", 0.0101, 0.5457, 0.8085], ["O", 0.1311, 0.7132, 0.4256], ["Si", 0.8137, 0.0169, 0.7909], ["O", 0.6808, 0.0336, 0.8132], ["O", 0.3397, 0.3904, 0.234], ["O", 0.8212, 0.0595, 0.5418], ["Si", 0.4952, 0.974, 0.4848], ["Si", 0.0432, 0.1666, 0.3329], ["H", 0.4665, 0.6552, 0.2241], ["H", 0.9629, 0.5797, 0.2134], ["H", 0.6196, 0.3134, 0.2419], ["H", 0.3891, 0.3398, 0.2269], ["H", 0.0963, 0.1333, 0.9268], ["H", 0.4082, 0.4268, 0.9248], ["H", 0.691, 0.1838, 0.8641], ["H", 0.374, 0.866, 0.9046]]}, "definitions": "The barrier for holes is the channel's valence edge less the insulator's, and that for electrons is the insulator's conduction edge less the channel's. By our own rule, the glass's valence edge passes over one filled level for every 20 anions, which in oxides usually puts it 0.2 to 0.7 eV under the highest, and with nitrogen can put it further. Its conduction edge passes over up to as many empty levels that are spread over fewer than ten atoms.", "run_times": ["r²SCAN and HSE06 on the channel in our DFT code, 2 runs (3 to 12 atoms): 22 to 28 s each on 16 vCPUs (AMD EPYC, Intel Xeon).", "melt, quench and vibrations of the glass with PET-MAD, 6 runs (115 atoms): 2,351 to 2,452 s each on 4 vCPUs (AMD EPYC).", "r²SCAN relaxation of the glass in our DFT code, 6 runs (115 atoms): 103 to 440 s each on 16 vCPUs (AMD EPYC).", "levels of the glass in our DFT code, once with HSE06 and twice with dielectric-dependent PBE0, 6 runs (115 atoms): 226 to 365 s each on 16 vCPUs (AMD EPYC).", "melt and quench of the film with PET-MAD, 16 runs (136 atoms): 874 to 1,687 s each on 4 vCPUs (AMD EPYC, Intel Xeon).", "relaxation of the sheet on the film with PET-MAD and D3, 16 runs (172 atoms): 528 to 1,140 s each on 4 vCPUs (AMD EPYC).", "r²SCAN+rVV10 relaxation of the stack in our DFT code, 16 runs (172 atoms): 67 to 149 s each on 16 vCPUs (AMD EPYC, Intel Xeon)."]}